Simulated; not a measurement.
{"film": "amorphous SiOCN with 11% H", "gas": "H₂", "bond": "Si–O", "reaction": "Si–O + H₂ → Si–H + H–O", "method": "Plane-wave PAW DFT in VASP 6.6.1, at Γ, in fixed periodic cells with one molecule and no spin. The learned potential PET-MAD, with D3(BJ), proposed paths from each bond's roomiest sides, chose the bonds that DFT repeats, and chose the optimiser's steps. r²SCAN+rVV10 converged every minimum and saddle on its own forces at 400 eV, and relaxed down both sides of each saddle. Vibrations, and the energies that an outcome or a doubt quotes, are also at those settings. The other energies are single points at those structures, at 600 eV and with harder PAW datasets for most non-metals, in r²SCAN+rVV10, r²SCAN, rev-vdW-DF2 and PBE0-D3(BJ), of which the last three may prefer other structures. The top and the products were also tried as a triplet and with opposed spins, in r²SCAN+rVV10.", "cells": "The film is modelled by 5 periodic cells, with no surface, which were chosen from 12 for a low energy and a wide gap. Each was built from chosen groups, with no dangling bond, by Wooten, Winer and Weaire's bond switching on our own rough springs, at a chosen 2.25 g/cm³, so its chemistry is assumed, and a deposited film has more defects. The learned potential PET-MAD-S 1.6 then relaxed each, with or without a brief anneal, and kept whichever of 40 or more local disturbances lowered it, and r²SCAN+rVV10 relaxed it to zero stress. This record uses 3 of them, with their atoms relaxed again in VASP.", "atoms_in_a_cell": {"Si": 40, "O": 40, "N": 18, "C": 10, "H": 14}, "check_against_measurements": "These reactions missed our check against the literature, which is thin, and covers only H₂O and H₂ at Si–O, Ge–O, Si–Si and Si–N. With zero-point energies, r²SCAN+rVV10's lowest energies of reaction were 0.5 to 1.6 eV under four measured enthalpies, in silica, a sodium silicate and amorphous silicon, with one sign right. That mean error of 1.1 eV, or 530% of their size, misses both our first mark of 35% and the looser 0.3 eV that replaced it. Looking afterwards, we found each measured value between our lowest and typical ones, so these quickly made cells' most strained bonds are probably weaker than those that such measurements see. Only two of three measured orders were right, as H₂ came out harder to free from silicon than from its nitride. Two barriers met their mark of 25% on average, which says little: H₂'s release from silicon was 36% too high, and SiO₂'s typical barrier for H₂O matched a value that a model only extrapolates from the growth of cracks.", "known_errors": "In 14 such reactions of small molecules, all four functionals put the top too low against CCSD(T), by 0.16 to 0.23 eV on average (12 to 18%). So their agreement doesn't bound the error, and a rate may be 10³ to 10⁴ times too high at 25 °C, though tunnelling would raise the true one. Their energies of reaction were 0.03 to 0.05 eV off (4 to 8%). At 26 bonds in films, none of them a sulphide or selenide, our second DFT code agreed in r²SCAN+rVV10 to about 0.01 eV (1 to 2%). So did a 2×2×2 mesh, but for In₂O₃ and silicon's Si–Si, where it was 0.05 to 0.08 eV higher (3 to 13%). The search can miss the molecule's lowest pose near a bond, which leaves a barrier too low. The rest is by the learned potential. In a cell twice as wide, tops moved by 0.05 eV on average (3%) and products by 0.08 eV (13%), mostly down. The choice of random bonds leaves a typical value unsure by about 0.2 eV (11% of a top, and 27% of an energy of reaction), and a lowest value depends on these cells' few most strained bonds. In eight cases of silicon's compounds with no metal, a search with twice the effort moved no lowest or median top or energy of reaction by over 0.07 eV (7% of their mean size).", "definitions": "The molecule H–Y splits across one of the film's bonds M–X, to give M–Y and X–H. Here M is Si, X is O, and Y is the molecule's other H. Energies over the free gas include the strain of making room in a cell of fixed volume, which a surface would spare, and which can outweigh the bonds' own energies in a dense film or for a large molecule. The molecule reacts alone, inside the film. A second molecule, a surface, a charge or a radical can lower the barrier greatly. Other reactions, as where H goes to an atom that isn't bonded to M, weren't searched, and may be easier or end lower. These products too may lie lower once they have moved further apart. The top is the path's highest saddle, and the barrier counts from the lowest minimum found before it, which is usually the intact molecule near the bond or bound to M. Its way through the film to that minimum isn't included, and may be the slower step. The potential also proposed other forms of the molecule and of the products near the path's two ends, and the ways between those and the path weren't followed. The energy of reaction is that of the products' lowest form found. Where the film relaxed lower once the gas was taken away, energies count from that. Rates are for one bond, by harmonic transition-state theory, with no tunnelling or back reaction. Only the molecule, M, X and X's own H vibrate, none more softly than 60 cm⁻¹. A prefactor goes with the barrier as given, and so holds the zero-point term. The rate at 1 bar is the rate once there times the chance that a molecule is there, in equilibrium with an ideal gas, and free energies have each gas at 1 bar. The film needn't last at these temperatures.", "search": "The cells have 240 such bonds. The potential searched 24 at random, and 24 more whose tops or products were their cell's lowest in a quicker look at the rest. At the random ones it found a saddle at 24. Those counts aren't DFT's.", "summary_eV": {"the lowest top over the free gas": {"r²SCAN+rVV10": 1.71, "r²SCAN": 1.8, "rev-vdW-DF2": 1.76, "PBE0-D3(BJ)": 1.63}, "the barrier at the bond with the lowest top": {"r²SCAN+rVV10": 1.83, "r²SCAN": 1.83, "rev-vdW-DF2": 1.88, "PBE0-D3(BJ)": 1.79}, "the lowest energy of reaction": {"r²SCAN+rVV10": 0.03, "r²SCAN": 0.11, "rev-vdW-DF2": 0.19, "PBE0-D3(BJ)": -0.18}, "a typical top over the free gas": {"r²SCAN+rVV10": 2.8, "r²SCAN": 2.91, "rev-vdW-DF2": 2.75, "PBE0-D3(BJ)": 2.71, "note": "It's over 3 bonds. M and X stay bonded at 2 of them."}, "a typical barrier": {"r²SCAN+rVV10": 2.8, "r²SCAN": 2.82, "rev-vdW-DF2": 2.73, "PBE0-D3(BJ)": 2.75, "note": "It's over 3 bonds. M and X stay bonded at 2 of them."}, "a typical energy of reaction": {"r²SCAN+rVV10": 1.99, "r²SCAN": 2.09, "rev-vdW-DF2": 1.97, "PBE0-D3(BJ)": 1.84, "note": "It's over 3 bonds. M and X stay bonded at 2 of them."}}, "methods_agree_on": {"the sign of the lowest energy of reaction": false, "the sign of a typical energy of reaction": true, "the order of the bonds' tops": true, "the order of their energies of reaction": true}, "bonds": [{"cell": 1, "atoms_M_and_X": [3, 61], "chosen_for": "being typical", "outcome": "The path has one saddle. The products' lowest form is 0.40 eV under the path's own end. M and X stay bonded in the products.", "over_the_free_gas_and_the_bare_film_eV": {"before the top": {"r²SCAN+rVV10": -0.09, "r²SCAN": -0.01, "rev-vdW-DF2": -0.1, "PBE0-D3(BJ)": -0.13}, "top": {"r²SCAN+rVV10": 2.78, "r²SCAN": 2.89, "rev-vdW-DF2": 2.72, "PBE0-D3(BJ)": 2.7}, "products": {"r²SCAN+rVV10": 1.68, "r²SCAN": 1.78, "rev-vdW-DF2": 1.69, "PBE0-D3(BJ)": 1.49}}, "barrier_eV": {"r²SCAN+rVV10": 2.87, "r²SCAN": 2.9, "rev-vdW-DF2": 2.83, "PBE0-D3(BJ)": 2.82}, "r²SCAN+rVV10": {"zero-point_energies_to_add_eV": {"before the top": 0.06, "top": 0.14, "products": 0.28}, "top's_imaginary_wavenumber_with_the_rest_of_the_film_held_per_cm": 918, "bare_film": {"M's_neighbours_Å": "O 1.62, O 1.62, O 1.63, N 1.73", "X's_neighbours_Å": "Si 1.62, Si 1.64", "angles_at_X_from_M_degrees": [120], "distances_Å": {"M–X": 1.62}, "Bader_charges": {"M": 3.21, "X": -1.64}, "gap_at_Γ_eV": {"r²SCAN+rVV10": 4.89, "PBE0-D3(BJ)": 6.67}}, "before the top": {"distances_Å": {"M–X": 1.62, "M–Y": 4.14, "Y–H": 0.75, "X–H": 3.54}, "Bader_charges": {"M": 3.21, "X": -1.64, "Y": -0.01, "H": 0.02}, "Y's_neighbours_Å": "H 0.75", "gap_at_Γ_eV": {"r²SCAN+rVV10": 4.94, "PBE0-D3(BJ)": 6.72}}, "top": {"distances_Å": {"M–X": 1.77, "M–Y": 1.69, "Y–H": 1.24, "X–H": 1.09}, "Bader_charges": {"M": 3.18, "X": -1.56, "Y": -0.61, "H": 0.58}, "gap_at_Γ_eV": {"r²SCAN+rVV10": 4.77, "PBE0-D3(BJ)": 6.51}}, "products": {"distances_Å": {"M–X": 2.04, "M–Y": 1.44, "Y–H": 3.96, "X–H": 0.98}, "Bader_charges": {"M": 3.13, "X": -1.52, "Y": -0.69, "H": 0.67}, "Y's_neighbours_Å": "Si 1.44", "gap_at_Γ_eV": {"r²SCAN+rVV10": 4.54, "PBE0-D3(BJ)": 6.29}}, "atoms_about_M_at_the_top_Å": "Si(M) 0.00 0.00 0.00; O -1.57 0.41 -0.21; O 0.83 -1.42 -0.13; H(Y) -0.37 -0.62 1.53; O(X) 0.56 1.21 1.15; N 0.70 0.81 -1.48; H(H) 0.14 0.47 1.82; Si 2.33 -1.64 0.47; H -1.62 -0.87 2.38; Si 0.05 2.83 1.09; Si 1.85 2.09 -1.32; O 2.55 -0.55 1.69; N -1.69 2.86 0.86; C 1.06 3.43 -0.30; N -2.49 -0.65 2.89; O -0.77 1.22 3.81; N 0.50 3.44 2.61", "rates": {"25 °C": {"log10_prefactor_per_s": 10.2, "log10_rate_once_there_per_s": -38.3, "log10_rate_at_1_bar_per_s": -41.8, "its_range_over_the_methods": [-43.7, -40.4], "free_energy_of_reaction_eV": 2.27}, "400 °C": {"log10_prefactor_per_s": 10.3, "log10_rate_once_there_per_s": -11.2, "log10_rate_at_1_bar_per_s": -14.9, "its_range_over_the_methods": [-15.8, -14.3], "free_energy_of_reaction_eV": 2.76}, "900 °C": {"log10_prefactor_per_s": 10.2, "log10_rate_once_there_per_s": -2.1, "log10_rate_at_1_bar_per_s": -5.8, "its_range_over_the_methods": [-6.3, -5.5], "free_energy_of_reaction_eV": 3.41}}}}, {"cell": 1, "atoms_M_and_X": [26, 65], "chosen_for": "being typical", "outcome": "The path has one saddle.", "over_the_free_gas_and_the_bare_film_eV": {"before the top": {"r²SCAN+rVV10": 0.21, "r²SCAN": 0.31, "rev-vdW-DF2": 0.27, "PBE0-D3(BJ)": 0.19}, "top": {"r²SCAN+rVV10": 2.86, "r²SCAN": 2.96, "rev-vdW-DF2": 2.77, "PBE0-D3(BJ)": 2.76}, "products": {"r²SCAN+rVV10": 2.2, "r²SCAN": 2.29, "rev-vdW-DF2": 2.18, "PBE0-D3(BJ)": 2.05}}, "barrier_eV": {"r²SCAN+rVV10": 2.65, "r²SCAN": 2.65, "rev-vdW-DF2": 2.5, "PBE0-D3(BJ)": 2.58}, "r²SCAN+rVV10": {"zero-point_energies_to_add_eV": {"before the top": 0.11, "top": 0.19, "products": 0.26}, "top's_imaginary_wavenumber_with_the_rest_of_the_film_held_per_cm": 226, "bare_film": {"M's_neighbours_Å": "O 1.63, O 1.64, O 1.66, C 1.89", "X's_neighbours_Å": "Si 1.62, Si 1.63", "angles_at_X_from_M_degrees": [160], "distances_Å": {"M–X": 1.63}, "Bader_charges": {"M": 3.14, "X": -1.64}, "gap_at_Γ_eV": {"r²SCAN+rVV10": 4.89, "PBE0-D3(BJ)": 6.67}}, "before the top": {"distances_Å": {"M–X": 1.63, "M–Y": 2.97, "Y–H": 0.74, "X–H": 2.63}, "Bader_charges": {"M": 3.14, "X": -1.64, "Y": 0.0, "H": -0.01}, "Y's_neighbours_Å": "H 0.74", "gap_at_Γ_eV": {"r²SCAN+rVV10": 4.95, "PBE0-D3(BJ)": 6.73}}, "top": {"distances_Å": {"M–X": 1.94, "M–Y": 1.62, "Y–H": 1.46, "X–H": 1.01}, "Bader_charges": {"M": 3.04, "X": -1.51, "Y": -0.68, "H": 0.63}, "gap_at_Γ_eV": {"r²SCAN+rVV10": 4.66, "PBE0-D3(BJ)": 6.35}}, "products": {"distances_Å": {"M–X": 2.28, "M–Y": 1.47, "Y–H": 3.09, "X–H": 0.97}, "Bader_charges": {"M": 3.04, "X": -1.45, "Y": -0.67, "H": 0.64}, "Y's_neighbours_Å": "Si 1.47", "gap_at_Γ_eV": {"r²SCAN+rVV10": 4.96, "PBE0-D3(BJ)": 6.74}}, "atoms_about_M_at_the_top_Å": "Si(M) 0.00 0.00 0.00; H(Y) 1.16 1.02 -0.46; O -1.12 1.15 -0.44; O -0.99 -1.41 0.15; C 0.96 -0.09 1.63; O(X) 0.55 -0.56 -1.77; H(H) 0.96 0.36 -1.74; H 1.98 -0.32 1.28; H 1.01 0.94 2.00; Si -1.03 2.68 -1.01; Si 1.58 -1.50 -2.74; H 3.19 1.88 -0.43; N -0.02 2.98 -2.43; N 3.06 -1.73 -1.78; H -0.49 2.51 -3.21; O 0.86 -2.95 -2.84; H 1.25 0.44 -4.16; C 1.33 -0.64 -4.37; H 0.29 -0.98 -4.53", "rates": {"25 °C": {"log10_prefactor_per_s": 10.8, "log10_rate_once_there_per_s": -33.9, "log10_rate_at_1_bar_per_s": -44.1, "its_range_over_the_methods": [-45.8, -42.5], "free_energy_of_reaction_eV": 2.75}, "400 °C": {"log10_prefactor_per_s": 11.2, "log10_rate_once_there_per_s": -8.6, "log10_rate_at_1_bar_per_s": -16.0, "its_range_over_the_methods": [-16.7, -15.3], "free_energy_of_reaction_eV": 3.23}, "900 °C": {"log10_prefactor_per_s": 11.2, "log10_rate_once_there_per_s": -0.1, "log10_rate_at_1_bar_per_s": -6.5, "its_range_over_the_methods": [-6.9, -6.1], "free_energy_of_reaction_eV": 3.86}}}}, {"cell": 3, "atoms_M_and_X": [25, 43], "chosen_for": "a low top", "outcome": "The path has 2 saddles. With the rest of the film held, the reacting atoms have no unstable vibration at the top, so their softest stands in for it, and any rate is rougher.", "over_the_free_gas_and_the_bare_film_eV": {"before the top": {"r²SCAN+rVV10": -0.13, "r²SCAN": -0.03, "rev-vdW-DF2": -0.13, "PBE0-D3(BJ)": -0.17}, "top": {"r²SCAN+rVV10": 1.81, "r²SCAN": 1.9, "rev-vdW-DF2": 1.79, "PBE0-D3(BJ)": 1.69}, "products": {"r²SCAN+rVV10": 0.93, "r²SCAN": 1.02, "rev-vdW-DF2": 1.06, "PBE0-D3(BJ)": 0.73}}, "barrier_eV": {"r²SCAN+rVV10": 1.93, "r²SCAN": 1.93, "rev-vdW-DF2": 1.92, "PBE0-D3(BJ)": 1.85}, "r²SCAN+rVV10": {"zero-point_energies_to_add_eV": {"before the top": 0.08, "top": 0.23, "products": 0.28}, "each_step's_start,_saddle_and_end_over_the_path's_start,_at_the_search's_settings,_eV": [[0.0, 1.94, 1.79], [1.79, 1.94, 1.11]], "bare_film": {"M's_neighbours_Å": "O 1.63, O 1.67, O 1.67, C 1.91", "X's_neighbours_Å": "Si 1.67, Si 1.67", "angles_at_X_from_M_degrees": [158], "distances_Å": {"M–X": 1.67}, "Bader_charges": {"M": 3.13, "X": -1.64}, "gap_at_Γ_eV": {"r²SCAN+rVV10": 4.68, "PBE0-D3(BJ)": 6.46}}, "before the top": {"distances_Å": {"M–X": 1.67, "M–Y": 6.18, "Y–H": 0.75, "X–H": 6.09}, "Bader_charges": {"M": 3.13, "X": -1.64, "Y": -0.03, "H": 0.03}, "Y's_neighbours_Å": "H 0.75", "gap_at_Γ_eV": {"r²SCAN+rVV10": 4.77, "PBE0-D3(BJ)": 6.54}}, "top": {"distances_Å": {"M–X": 1.91, "M–Y": 2.09, "Y–H": 1.55, "X–H": 0.98}, "Bader_charges": {"M": 3.05, "X": -1.52, "Y": -0.69, "H": 0.66}, "other_bonds_changed": {"made": {"Si–H(Y)": 1}}, "gap_at_Γ_eV": {"r²SCAN+rVV10": 4.51, "PBE0-D3(BJ)": 6.16}}, "products": {"distances_Å": {"M–X": 2.73, "M–Y": 1.47, "Y–H": 2.14, "X–H": 0.97}, "Bader_charges": {"M": 3.02, "X": -1.45, "Y": -0.68, "H": 0.63}, "Y's_neighbours_Å": "Si 1.47", "gap_at_Γ_eV": {"r²SCAN+rVV10": 4.72, "PBE0-D3(BJ)": 6.51}}, "atoms_about_M_at_the_top_Å": "Si(M) 0.00 0.00 0.00; O -0.48 -1.54 0.20; O -0.32 0.87 1.35; C 1.75 0.13 -0.69; O(X) -1.29 0.17 -1.39; H(Y) -0.28 1.96 -0.69; H(H) -1.39 1.15 -1.41; H 1.88 1.20 -0.88; H 1.67 -0.32 -1.69; Si 0.09 2.32 2.12; Si -0.13 3.50 -0.92; N 0.44 3.48 0.89; Si -2.23 -0.40 -2.84; O 0.11 1.54 -3.55; N 1.34 3.35 -1.94; C -1.55 3.50 -2.25; N -2.56 1.17 -3.47; H -2.53 3.28 -1.81; Si -1.32 2.40 -3.69", "rates": {"25 °C": {"log10_prefactor_per_s": 9.2, "log10_rate_once_there_per_s": -23.5, "log10_rate_at_1_bar_per_s": -26.9, "its_range_over_the_methods": [-28.5, -24.9], "free_energy_of_reaction_eV": 1.52}, "400 °C": {"log10_prefactor_per_s": 10.1, "log10_rate_once_there_per_s": -4.4, "log10_rate_at_1_bar_per_s": -8.4, "its_range_over_the_methods": [-9.1, -7.5], "free_energy_of_reaction_eV": 2.0}, "900 °C": {"log10_prefactor_per_s": 10.2, "log10_rate_once_there_per_s": 1.9, "log10_rate_at_1_bar_per_s": -2.2, "its_range_over_the_methods": [-2.6, -1.6], "free_energy_of_reaction_eV": 2.66}}}}, {"cell": 3, "atoms_M_and_X": [27, 55], "chosen_for": "a low top", "outcome": "The path has one saddle.", "over_the_free_gas_and_the_bare_film_eV": {"before the top": {"r²SCAN+rVV10": -0.13, "r²SCAN": -0.03, "rev-vdW-DF2": -0.12, "PBE0-D3(BJ)": -0.17}, "top": {"r²SCAN+rVV10": 1.71, "r²SCAN": 1.8, "rev-vdW-DF2": 1.76, "PBE0-D3(BJ)": 1.63}, "products": {"r²SCAN+rVV10": 0.45, "r²SCAN": 0.56, "rev-vdW-DF2": 0.69, "PBE0-D3(BJ)": 0.23}}, "barrier_eV": {"r²SCAN+rVV10": 1.83, "r²SCAN": 1.83, "rev-vdW-DF2": 1.88, "PBE0-D3(BJ)": 1.79}, "r²SCAN+rVV10": {"zero-point_energies_to_add_eV": {"before the top": 0.08, "top": 0.12, "products": 0.26}, "top's_imaginary_wavenumber_with_the_rest_of_the_film_held_per_cm": 998, "bare_film": {"M's_neighbours_Å": "O 1.65, O 1.68, N 1.76, C 1.98", "X's_neighbours_Å": "Si 1.67, Si 1.68", "angles_at_X_from_M_degrees": [153], "distances_Å": {"M–X": 1.68}, "Bader_charges": {"M": 3.04, "X": -1.63}, "gap_at_Γ_eV": {"r²SCAN+rVV10": 4.68, "PBE0-D3(BJ)": 6.46}}, "before the top": {"distances_Å": {"M–X": 1.68, "M–Y": 4.95, "Y–H": 0.75, "X–H": 5.87}, "Bader_charges": {"M": 3.04, "X": -1.63, "Y": -0.03, "H": 0.03}, "Y's_neighbours_Å": "H 0.75", "gap_at_Γ_eV": {"r²SCAN+rVV10": 4.77, "PBE0-D3(BJ)": 6.54}}, "top": {"distances_Å": {"M–X": 2.0, "M–Y": 1.7, "Y–H": 1.04, "X–H": 1.2}, "Bader_charges": {"M": 2.96, "X": -1.5, "Y": -0.54, "H": 0.46}, "gap_at_Γ_eV": {"r²SCAN+rVV10": 4.75, "PBE0-D3(BJ)": 6.53}}, "products": {"distances_Å": {"M–X": 2.88, "M–Y": 1.47, "Y–H": 2.52, "X–H": 0.97}, "Bader_charges": {"M": 2.89, "X": -1.44, "Y": -0.64, "H": 0.62}, "Y's_neighbours_Å": "Si 1.47", "gap_at_Γ_eV": {"r²SCAN+rVV10": 4.7, "PBE0-D3(BJ)": 6.49}}, "atoms_about_M_at_the_top_Å": "Si(M) 0.00 0.00 0.00; O 1.52 -0.35 0.61; H(Y) -1.57 -0.08 -0.63; N 0.50 1.10 -1.29; H(H) -1.21 -0.97 -1.03; C -0.83 0.17 1.79; O(X) -0.23 -1.65 -1.11; H -0.20 -0.54 2.36; H -1.81 -0.34 1.71; Si 1.84 2.15 -0.91; Si 0.05 -2.76 -2.33; O -3.18 1.77 0.80; H -1.86 -0.46 -3.33; H 1.90 -1.48 -3.08; C 1.83 -2.57 -2.91; O -1.04 -2.53 -3.57; N -4.36 0.04 -1.31; O -0.39 -4.24 -1.84; H -4.08 0.51 -2.16", "rates": {"25 °C": {"log10_prefactor_per_s": 11.2, "log10_rate_once_there_per_s": -19.8, "log10_rate_at_1_bar_per_s": -23.2, "its_range_over_the_methods": [-24.8, -21.9], "free_energy_of_reaction_eV": 1.01}, "400 °C": {"log10_prefactor_per_s": 11.1, "log10_rate_once_there_per_s": -2.6, "log10_rate_at_1_bar_per_s": -6.6, "its_range_over_the_methods": [-7.4, -6.0], "free_energy_of_reaction_eV": 1.47}, "900 °C": {"log10_prefactor_per_s": 10.9, "log10_rate_once_there_per_s": 3.0, "log10_rate_at_1_bar_per_s": -1.0, "its_range_over_the_methods": [-1.4, -0.7], "free_energy_of_reaction_eV": 2.09}}}}, {"cell": 3, "atoms_M_and_X": [31, 69], "chosen_for": "low products", "outcome": "The path has one saddle.", "over_the_free_gas_and_the_bare_film_eV": {"before the top": {"r²SCAN+rVV10": 0.03, "r²SCAN": 0.14, "rev-vdW-DF2": 0.08, "PBE0-D3(BJ)": 0.01}, "top": {"r²SCAN+rVV10": 2.16, "r²SCAN": 2.26, "rev-vdW-DF2": 2.17, "PBE0-D3(BJ)": 2.1}, "products": {"r²SCAN+rVV10": 0.03, "r²SCAN": 0.11, "rev-vdW-DF2": 0.19, "PBE0-D3(BJ)": -0.18}}, "barrier_eV": {"r²SCAN+rVV10": 2.13, "r²SCAN": 2.12, "rev-vdW-DF2": 2.1, "PBE0-D3(BJ)": 2.09}, "r²SCAN+rVV10": {"zero-point_energies_to_add_eV": {"before the top": 0.11, "top": 0.12, "products": 0.26}, "top's_imaginary_wavenumber_with_the_rest_of_the_film_held_per_cm": 974, "bare_film": {"M's_neighbours_Å": "O 1.66, O 1.66, N 1.73, C 1.89", "X's_neighbours_Å": "Si 1.66, Si 1.67", "angles_at_X_from_M_degrees": [172], "distances_Å": {"M–X": 1.66}, "Bader_charges": {"M": 3.09, "X": -1.64}, "gap_at_Γ_eV": {"r²SCAN+rVV10": 4.68, "PBE0-D3(BJ)": 6.46}}, "before the top": {"distances_Å": {"M–X": 1.66, "M–Y": 3.16, "Y–H": 0.74, "X–H": 2.58}, "Bader_charges": {"M": 3.08, "X": -1.64, "Y": 0.01, "H": -0.01}, "Y's_neighbours_Å": "H 0.74", "gap_at_Γ_eV": {"r²SCAN+rVV10": 4.71, "PBE0-D3(BJ)": 6.49}}, "top": {"distances_Å": {"M–X": 2.05, "M–Y": 1.7, "Y–H": 0.94, "X–H": 1.29}, "Bader_charges": {"M": 3.03, "X": -1.5, "Y": -0.46, "H": 0.39}, "gap_at_Γ_eV": {"r²SCAN+rVV10": 4.73, "PBE0-D3(BJ)": 6.51}}, "products": {"distances_Å": {"M–X": 3.17, "M–Y": 1.47, "Y–H": 2.52, "X–H": 0.98}, "Bader_charges": {"M": 2.97, "X": -1.5, "Y": -0.64, "H": 0.66}, "Y's_neighbours_Å": "Si 1.47", "gap_at_Γ_eV": {"r²SCAN+rVV10": 4.83, "PBE0-D3(BJ)": 6.6}}, "atoms_about_M_at_the_top_Å": "Si(M) 0.00 0.00 0.00; O 1.47 -0.76 -0.23; H(Y) -0.86 1.47 -0.05; N -1.19 -1.22 -0.13; H(H) -0.50 1.47 -0.92; C -0.04 0.37 1.86; O(X) 0.23 0.90 -1.82; H -0.34 -0.54 2.35; H -0.83 1.12 2.03; Si 2.92 -0.08 -0.04; Si -0.73 -2.78 0.54; Si -2.60 -0.95 -1.03; O -2.67 0.62 -1.44; Si 0.04 1.69 -3.27; H 0.57 -0.53 -4.04; O -1.42 2.46 -3.04; C 0.24 0.32 -4.66; O 0.92 3.07 -3.42", "rates": {"25 °C": {"log10_prefactor_per_s": 12.1, "log10_rate_once_there_per_s": -23.9, "log10_rate_at_1_bar_per_s": -31.0, "its_range_over_the_methods": [-32.6, -29.8], "free_energy_of_reaction_eV": 0.59}, "400 °C": {"log10_prefactor_per_s": 11.9, "log10_rate_once_there_per_s": -4.0, "log10_rate_at_1_bar_per_s": -10.0, "its_range_over_the_methods": [-10.7, -9.5], "free_energy_of_reaction_eV": 1.07}, "900 °C": {"log10_prefactor_per_s": 11.8, "log10_rate_once_there_per_s": 2.6, "log10_rate_at_1_bar_per_s": -2.9, "its_range_over_the_methods": [-3.3, -2.6], "free_energy_of_reaction_eV": 1.72}}}}, {"cell": 3, "atoms_M_and_X": [34, 59], "chosen_for": "being typical", "outcome": "The path has one saddle. M and X stay bonded in the products.", "over_the_free_gas_and_the_bare_film_eV": {"before the top": {"r²SCAN+rVV10": -0.13, "r²SCAN": -0.03, "rev-vdW-DF2": -0.12, "PBE0-D3(BJ)": -0.16}, "top": {"r²SCAN+rVV10": 2.77, "r²SCAN": 2.88, "rev-vdW-DF2": 2.75, "PBE0-D3(BJ)": 2.68}, "products": {"r²SCAN+rVV10": 2.09, "r²SCAN": 2.21, "rev-vdW-DF2": 2.04, "PBE0-D3(BJ)": 1.98}}, "barrier_eV": {"r²SCAN+rVV10": 2.89, "r²SCAN": 2.9, "rev-vdW-DF2": 2.88, "PBE0-D3(BJ)": 2.84}, "r²SCAN+rVV10": {"zero-point_energies_to_add_eV": {"before the top": 0.08, "top": 0.13, "products": 0.27}, "top's_imaginary_wavenumber_with_the_rest_of_the_film_held_per_cm": 1123, "bare_film": {"M's_neighbours_Å": "O 1.63, O 1.66, N 1.72, C 1.99", "X's_neighbours_Å": "Si 1.63, Si 1.65", "angles_at_X_from_M_degrees": [126], "distances_Å": {"M–X": 1.63}, "Bader_charges": {"M": 3.05, "X": -1.64}, "gap_at_Γ_eV": {"r²SCAN+rVV10": 4.68, "PBE0-D3(BJ)": 6.46}}, "before the top": {"distances_Å": {"M–X": 1.63, "M–Y": 4.03, "Y–H": 0.75, "X–H": 3.43}, "Bader_charges": {"M": 3.05, "X": -1.64, "Y": -0.02, "H": 0.03}, "Y's_neighbours_Å": "H 0.75", "gap_at_Γ_eV": {"r²SCAN+rVV10": 4.76, "PBE0-D3(BJ)": 6.54}}, "top": {"distances_Å": {"M–X": 1.83, "M–Y": 1.67, "Y–H": 1.12, "X–H": 1.15}, "Bader_charges": {"M": 3.0, "X": -1.54, "Y": -0.57, "H": 0.51}, "gap_at_Γ_eV": {"r²SCAN+rVV10": 4.62, "PBE0-D3(BJ)": 6.34}}, "products": {"distances_Å": {"M–X": 1.97, "M–Y": 1.49, "Y–H": 1.97, "X–H": 0.99}, "Bader_charges": {"M": 2.97, "X": -1.54, "Y": -0.68, "H": 0.68}, "Y's_neighbours_Å": "Si 1.49", "gap_at_Γ_eV": {"r²SCAN+rVV10": 4.31, "PBE0-D3(BJ)": 6.07}}, "atoms_about_M_at_the_top_Å": "Si(M) 0.00 0.00 0.00; H(Y) 0.05 -1.47 -0.79; O -0.44 0.72 1.46; N 1.47 -0.49 0.78; H(H) -1.03 -1.41 -0.53; O(X) -1.73 -0.59 -0.11; C -0.04 1.09 -1.71; H 1.47 -0.14 1.73; Si -2.84 -0.06 -1.25; O 2.71 -0.52 -1.49; Si -0.53 -0.04 -3.20; N -2.94 1.62 -0.98; H 0.61 -2.15 -2.76; C -2.24 -0.80 -2.88; C 0.79 -1.30 -3.44; O -2.35 -2.98 -0.88; O -3.07 -2.39 1.43; Si -3.69 -2.39 -0.03; N -4.22 -0.99 -0.89; Si -2.49 -2.79 -2.53", "rates": {"25 °C": {"log10_prefactor_per_s": 10.9, "log10_rate_once_there_per_s": -38.0, "log10_rate_at_1_bar_per_s": -41.4, "its_range_over_the_methods": [-43.2, -40.0], "free_energy_of_reaction_eV": 2.67}, "400 °C": {"log10_prefactor_per_s": 10.8, "log10_rate_once_there_per_s": -10.8, "log10_rate_at_1_bar_per_s": -14.8, "its_range_over_the_methods": [-15.6, -14.1], "free_energy_of_reaction_eV": 3.17}, "900 °C": {"log10_prefactor_per_s": 10.7, "log10_rate_once_there_per_s": -1.7, "log10_rate_at_1_bar_per_s": -5.7, "its_range_over_the_methods": [-6.2, -5.4], "free_energy_of_reaction_eV": 3.84}}}}], "run_times": ["r²SCAN+rVV10 relaxation of the film alone, in VASP, 3 runs (122 atoms): 182 to 243 s each on 16 vCPUs (AMD EPYC, Intel Xeon).", "a search for the reaction's paths with the learned potential PET-MAD and D3(BJ), 3 runs (124 atoms): 3,461 to 4,776 s each on 8 vCPUs (AMD EPYC).", "r²SCAN+rVV10 search for the saddle and its two sides, in VASP, with the learned potential PET-MAD choosing the steps, 6 runs (124 atoms): 1,645 to 2,932 s each on 16 vCPUs (AMD EPYC, Intel Xeon).", "r²SCAN+rVV10 relaxation of the products, in VASP, with the learned potential PET-MAD choosing the steps, 6 runs (124 atoms): 171 to 422 s each on 16 vCPUs (AMD EPYC).", "single points in r²SCAN+rVV10, then rev-vdW-DF2, then r²SCAN, then PBE0-D3(BJ), in VASP, 21 runs (2 to 124 atoms): 162 to 2,052 s each on 16 vCPUs (AMD EPYC, Intel Xeon).", "r²SCAN+rVV10 vibrations of the reacting atoms, by finite differences, in VASP, 24 runs (122 to 124 atoms): 580 to 1,783 s each on 16 vCPUs (AMD EPYC, Intel Xeon).", "r²SCAN+rVV10 single points with no spin, opposed spins and as a triplet, in VASP, 12 runs (124 atoms): 434 to 1,041 s each on 16 vCPUs (AMD EPYC, Intel Xeon).", "r²SCAN+rVV10 relaxation of the film once the gas is taken out, in VASP, with the learned potential PET-MAD choosing the steps, 6 runs (122 atoms): 160 to 339 s each on 16 vCPUs (AMD EPYC).", "r²SCAN+rVV10 relaxation and vibrations of the free gas, in VASP (2 atoms): 198 s on 16 vCPUs (AMD EPYC)."]}